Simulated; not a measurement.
{"formula": "In2IrO6", "space_group": "Pnnm", "property": "infrared spectrum", "method": {"name": "r²SCAN, from the harmonic vibrations at Γ and the Born charges, with those charges from Berry phases, and with the electronic permittivity in HSE06", "program": "dft", "known_error": "In our tests of r²SCAN on 200 measured infrared and Raman lines of 41 crystals, half of the frequencies were within 1.6% and nine in ten within 7%, soft ones worst, but no intensity was compared with a measurement; none of those tests was on a magnet."}, "notes": ["In our tests HSE06's electronic permittivity was 5% below the measured one in MnO, and 7 to 25% below PBEsol+U's in four oxides.", "By symmetry, the optical modes are 6Ag + 6B1g + 6B2g + 6B3g, seen in Raman spectra alone; 5B1u + 8B2u + 8B3u, seen in infrared spectra alone; and 6Au, seen in neither.", "Only a few kinds of bond are examined in naming a mode's motion, so it may also stretch others.", "The magnetic order has less symmetry than the atoms, and the modes are averaged over its domains, so any splitting that it causes is left out.", "The lines are at their harmonic, transverse frequencies. Stability away from Γ wasn't calculated. Intensities are areas, averaged over directions and for a mole of the formula as it's written. A relative one has the largest as 100, and is null where symmetry forbids the line. Brackets give the direction of the field that is absorbed. Only the main shares of the kinetic energy are given.", "The values leave out spin–orbit coupling.", "The remaining notes are on the crystal's structure and ground state.", "The magnetic orders were compared without spin–orbit coupling, which is strong on Ir, and can change which is lowest.", "r²SCAN can choose the wrong magnetic order, or give one to a crystal that really has none."], "caution": "Some of these results are doubtful; see the notes after them.", "structure": {"cell": {"a": 5.049, "b": 5.38, "c": 8.784}, "sites": [["In", "4e", 0, 0, 0.2004], ["Ir", "2c", 0, 0.5, 0], ["O", "4g", 0.1915, 0.1994, 0], ["O", "8h", 0.2123, 0.6581, 0.1575]], "relaxed_in": "r²SCAN", "starting_structure": "a calculated one from the Alexandria database"}, "values": {"infrared_active_lines": 21, "strongest_line_cm-1": 575, "its_intensity_km_per_mol": 1822, "total_intensity_km_per_mol": 10598, "highest_polar_longitudinal_frequency_cm-1": 749, "lines": [{"frequency_cm-1": 68, "symmetry": "B2u (∥ b)", "relative_intensity": 7, "raman_active": false, "kinetic_energy": "Ir 66%, In 19%"}, {"frequency_cm-1": 72, "symmetry": "B3g", "relative_intensity": null, "raman_active": true, "kinetic_energy": "In 74%, O 26%"}, {"frequency_cm-1": 83, "symmetry": "B3u (∥ a)", "relative_intensity": 0, "raman_active": false, "kinetic_energy": "Ir 48%, In 36%, O 17%"}, {"frequency_cm-1": 116, "symmetry": "Au", "relative_intensity": null, "raman_active": false, "kinetic_energy": "In 83%"}, {"frequency_cm-1": 123, "symmetry": "B2g", "relative_intensity": null, "raman_active": true, "kinetic_energy": "In 84%, O 16%"}, {"frequency_cm-1": 128, "symmetry": "B3g", "relative_intensity": null, "raman_active": true, "kinetic_energy": "O 74%, In 26%"}, {"frequency_cm-1": 137, "symmetry": "B2g", "relative_intensity": null, "raman_active": true, "kinetic_energy": "O 59%, In 41%"}, {"frequency_cm-1": 152, "symmetry": "B3u (∥ a)", "relative_intensity": 3, "raman_active": false, "kinetic_energy": "In 48%, Ir 42%"}, {"frequency_cm-1": 157, "symmetry": "Ag", "relative_intensity": null, "raman_active": true, "kinetic_energy": "In 96%"}, {"frequency_cm-1": 162, "symmetry": "B2u (∥ b)", "relative_intensity": 12, "raman_active": false, "kinetic_energy": "In 70%, O 28%"}, {"frequency_cm-1": 166, "symmetry": "Au", "relative_intensity": null, "raman_active": false, "kinetic_energy": "Ir 73%, O 15%"}, {"frequency_cm-1": 178, "symmetry": "B1g", "relative_intensity": null, "raman_active": true, "kinetic_energy": "In 90%"}, {"frequency_cm-1": 199, "symmetry": "B2g", "relative_intensity": null, "raman_active": true, "kinetic_energy": "In 64%, O 36%"}, {"frequency_cm-1": 208, "symmetry": "B2u (∥ b)", "relative_intensity": 15, "raman_active": false, "kinetic_energy": "In 48%, Ir 41%"}, {"frequency_cm-1": 209, "symmetry": "B3u (∥ a)", "relative_intensity": 1, "raman_active": false, "kinetic_energy": "In 47%, O 31%, Ir 22%"}, {"frequency_cm-1": 209, "symmetry": "B3g", "relative_intensity": null, "raman_active": true, "kinetic_energy": "In 90%"}, {"frequency_cm-1": 209, "symmetry": "B1u (∥ c)", "relative_intensity": 16, "raman_active": false, "kinetic_energy": "In 54%, Ir 35%"}, {"frequency_cm-1": 259, "symmetry": "B2u (∥ b)", "relative_intensity": 37, "raman_active": false, "kinetic_energy": "O 98%"}, {"frequency_cm-1": 267, "symmetry": "B3u (∥ a)", "relative_intensity": 0, "raman_active": false, "kinetic_energy": "O 92%"}, {"frequency_cm-1": 277, "symmetry": "Au", "relative_intensity": null, "raman_active": false, "kinetic_energy": "O 97%"}, {"frequency_cm-1": 294, "symmetry": "B1u (∥ c)", "relative_intensity": 48, "raman_active": false, "kinetic_energy": "O 80%, Ir 20%"}, {"frequency_cm-1": 307, "symmetry": "B2g", "relative_intensity": null, "raman_active": true, "kinetic_energy": "O 97%"}, {"frequency_cm-1": 309, "symmetry": "Ag", "relative_intensity": null, "raman_active": true, "kinetic_energy": "O 99%"}, {"frequency_cm-1": 321, "symmetry": "B3u (∥ a)", "relative_intensity": 10, "raman_active": false, "kinetic_energy": "O 60%, Ir 28%"}, {"frequency_cm-1": 322, "symmetry": "B2u (∥ b)", "relative_intensity": 17, "raman_active": false, "kinetic_energy": "O 60%, Ir 27%"}, {"frequency_cm-1": 326, "symmetry": "Ag", "relative_intensity": null, "raman_active": true, "kinetic_energy": "O 100%"}, {"frequency_cm-1": 332, "symmetry": "B1g", "relative_intensity": null, "raman_active": true, "kinetic_energy": "O 97%"}, {"frequency_cm-1": 339, "symmetry": "B3g", "relative_intensity": null, "raman_active": true, "kinetic_energy": "O 94%"}, {"frequency_cm-1": 347, "symmetry": "B1u (∥ c)", "relative_intensity": 35, "raman_active": false, "kinetic_energy": "O 95%"}, {"frequency_cm-1": 354, "symmetry": "B1g", "relative_intensity": null, "raman_active": true, "kinetic_energy": "O 95%"}, {"frequency_cm-1": 376, "symmetry": "Au", "relative_intensity": null, "raman_active": false, "kinetic_energy": "O 97%"}, {"frequency_cm-1": 446, "symmetry": "B2g", "relative_intensity": null, "raman_active": true, "kinetic_energy": "O 95%"}, {"frequency_cm-1": 474, "symmetry": "B2u (∥ b)", "relative_intensity": 93, "raman_active": false, "kinetic_energy": "O 88%"}, {"frequency_cm-1": 478, "symmetry": "B1u (∥ c)", "relative_intensity": 44, "raman_active": false, "kinetic_energy": "O 98%"}, {"frequency_cm-1": 497, "symmetry": "Ag", "relative_intensity": null, "raman_active": true, "kinetic_energy": "O 98%"}, {"frequency_cm-1": 502, "symmetry": "Au", "relative_intensity": null, "raman_active": false, "kinetic_energy": "O 94%"}, {"frequency_cm-1": 510, "symmetry": "B3g", "relative_intensity": null, "raman_active": true, "kinetic_energy": "O 98%"}, {"frequency_cm-1": 528, "symmetry": "B1g", "relative_intensity": null, "raman_active": true, "kinetic_energy": "O 100%"}, {"frequency_cm-1": 536, "symmetry": "B3u (∥ a)", "relative_intensity": 8, "raman_active": false, "kinetic_energy": "O 94%"}, {"frequency_cm-1": 575, "symmetry": "B3u (∥ a)", "relative_intensity": 100, "raman_active": false, "kinetic_energy": "O 86%", "motion": "stretches Ir–O"}, {"frequency_cm-1": 606, "symmetry": "B3g", "relative_intensity": null, "raman_active": true, "kinetic_energy": "O 98%", "motion": "stretches Ir–O"}, {"frequency_cm-1": 627, "symmetry": "B2u (∥ b)", "relative_intensity": 65, "raman_active": false, "kinetic_energy": "O 88%", "motion": "stretches Ir–O"}, {"frequency_cm-1": 634, "symmetry": "B2g", "relative_intensity": null, "raman_active": true, "kinetic_energy": "O 98%", "motion": "stretches Ir–O"}, {"frequency_cm-1": 638, "symmetry": "B1u (∥ c)", "relative_intensity": 61, "raman_active": false, "kinetic_energy": "O 98%"}, {"frequency_cm-1": 643, "symmetry": "Ag", "relative_intensity": null, "raman_active": true, "kinetic_energy": "O 100%", "motion": "stretches Ir–O"}, {"frequency_cm-1": 645, "symmetry": "B2u (∥ b)", "relative_intensity": 0, "raman_active": false, "kinetic_energy": "O 96%", "motion": "stretches Ir–O"}, {"frequency_cm-1": 655, "symmetry": "B3u (∥ a)", "relative_intensity": 7, "raman_active": false, "kinetic_energy": "O 92%", "motion": "stretches Ir–O"}, {"frequency_cm-1": 669, "symmetry": "B1g", "relative_intensity": null, "raman_active": true, "kinetic_energy": "O 99%", "motion": "stretches Ir–O"}, {"frequency_cm-1": 692, "symmetry": "Au", "relative_intensity": null, "raman_active": false, "kinetic_energy": "O 93%", "motion": "stretches Ir–O"}, {"frequency_cm-1": 733, "symmetry": "Ag", "relative_intensity": null, "raman_active": true, "kinetic_energy": "O 100%", "motion": "stretches Ir–O"}, {"frequency_cm-1": 734, "symmetry": "B1g", "relative_intensity": null, "raman_active": true, "kinetic_energy": "O 99%", "motion": "stretches Ir–O"}]}, "ground_state": {"method": "r²SCAN", "program": "dft", "energy_above_hull_meV_per_atom": 86, "magnetic_order": "antiferromagnetic"}, "notes_on_the_results": {"notes": ["The second strongest line, at 474 cm⁻¹, is 93% as strong as the strongest, so a small error could make them change places.", "The Born charges, as means over directions and each element's atoms, are 3.75 for In, 7.28 for Ir and −2.46 for O. A line's dipole needn't follow from the mean Born charges, since their principal values run from 2.84 to 4.52 for In, from 5.78 to 8.55 for Ir and from −4.58 to −1.05 for O.", "The remaining notes are on the crystal's structure and ground state.", "Without a U, the gap in r²SCAN of a compound with moments on an open d shell can be several times too narrow."]}, "run_times": {"this_property": ["r²SCAN finite-difference Γ-point phonons with their ground state (36 atoms, 90 k-points, spin-polarised): 27 min on 16 vCPUs (AMD EPYC).", "r²SCAN single point with Berry-phase polarisation, 31 runs (36 atoms, 5×5×5 k-mesh, spin-polarised): 31 s to 2.5 min each on 16 vCPUs, summing to 49 min.", "HSE06 single point (36 atoms, 3×3×3 k-mesh, spin-polarised): 96 s on 16 vCPUs (AMD EPYC).", "HSE06 DFPT permittivity and Born charges with their ground state (36 atoms, 3×3×3 k-mesh, further k-points of its own for the field's response, spin-polarised): 30 min on 32 vCPUs (AMD EPYC).", "Together these used 37 vCPU-hours."]}}